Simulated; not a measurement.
{"formula": "CsMoO2F3", "space_group": "Imma", "property": "spin–orbit splittings at the band edges", "method": {"name": "r²SCAN with spin–orbit coupling", "program": "dft", "known_error": "In our tests on 11 semiconductors with no atom heavier than tellurium, r²SCAN's split-off energies were typically 5% under the measured ones (in Carrier and Wei, arXiv:cond-mat/0403409), while its gaps are usually too narrow, and its spin splittings have had only one test against measurement (Sakano et al., arXiv:1205.3005)."}, "notes": ["The bands, and so the gap, were made self-consistent with spin–orbit coupling, with no atom moved.", "The crystal has an inversion, which with time reversal keeps every level twofold, so no band's spins are split.", "Coordinates of k are in the reciprocal axes of the conventional cell.", "The remaining notes are on the crystal's structure and ground state.", "In a wide-gap oxide of Ti, V, Nb, Ta, Mo or W, the gap in r²SCAN is typically 0 to 15% below the measured edge of absorption, by our tests."], "values": {"r²SCAN_gap_without_the_coupling_eV": 3.93, "r²SCAN_gap_with_the_coupling_eV": 3.91, "valence_top_at": "zone-boundary point k = (0, 0, 1)", "conduction_bottom_at": "near k = (0, 0.46, 0)", "valence_spin_splitting_meV": 0, "valence_spin_splitting_coefficient_α_eV_Å": 0, "conduction_spin_splitting_meV": 0, "conduction_spin_splitting_coefficient_α_eV_Å": 0}, "structure": {"cell": {"a": 5.615, "b": 6.411, "c": 14.268}, "sites": [["Cs", "4e", 0, 0.25, 0.6299], ["Mo", "4e", 0, 0.25, 0.135], ["O", "8i", 0.2355, 0.25, 0.0605], ["F", "4c", 0.25, 0.25, 0.25], ["F", "8h", 0, 0.0394, 0.8333]], "relaxed_in": "r²SCAN", "starting_structure": "a measured one from the Crystallography Open Database"}, "ground_state": {"method": "r²SCAN", "program": "dft", "energy_above_hull_meV_per_atom": 0, "magnetic_order": "none"}, "notes_on_the_results": {"notes": ["Without the coupling, neither edge is a threefold level that lies clear of the other bands, so no split-off energy is given."]}, "run_times": {"this_property": ["r²SCAN+SOC single point with band energies (14 atoms, 32 k-points, with a search for the band edges over many further k-points): 13 s on 16 vCPUs (AMD EPYC)."]}}